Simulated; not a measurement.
{"formula": "Ni2PdCu", "space_group": "P4/mmm", "property": "plasma frequency and Fermi velocity", "method": {"name": "r²SCAN", "program": "The DFT code and BoltzTraP2 26.3.1", "known_error": "In our tests on 28 metals, its plasma frequencies missed the measured ones by 13% in the median and were mostly too high, most of all in the magnets Fe and FeSn, at 1.7 and 2.6 times the measured."}, "notes": ["BoltzTraP2 interpolated the bands from 900 irreducible k-points. The sums over the Fermi surface are at 300 K, without spin–orbit coupling. The plasma frequency is Drude's, unscreened. All electrons are taken to have one mean free path λ, which isn't calculated. Correlations that make electrons heavier are left out.", "These are the figures of the magnetic order that is given, and can change much with that order.", "The remaining notes are on the crystal's structure and ground state.", "r²SCAN can give a metal moments that are too large, or that the real one lacks, and can choose the wrong order."], "values": {"plasma_frequency_eV": 6.41, "rms_fermi_velocity_1e5_m_per_s": 4.99, "resistivity_times_mean_free_path_1e-16_ohm_m2": 7.17, "lowest_plasma_frequency_eV": 6.35, "highest_plasma_frequency_eV": 6.44, "resistivity_times_mean_free_path_along_best_axis_1e-16_ohm_m2": 7.14, "resistivity_times_mean_free_path_along_worst_axis_1e-16_ohm_m2": 7.23, "spin_polarisation_of_current_percent": 29}, "structure": {"cell": {"a": 3.608, "c": 3.668}, "sites": [["Ni", "2e", 0, 0.5, 0.5], ["Pd", "1a", 0, 0, 0], ["Cu", "1c", 0.5, 0.5, 0]], "relaxed_in": "r²SCAN", "starting_structure": "a calculated one from the Alexandria database"}, "ground_state": {"method": "r²SCAN", "program": "dft", "energy_above_hull_meV_per_atom": 96, "magnetic_order": "ferromagnetic"}, "notes_on_the_results": {"notes": ["The plasma frequency is 6.44 eV in the ab plane and 6.35 along c, with a root mean square of 6.41.", "The resistivity times λ is 7.14 × 10⁻¹⁶ Ω m² in the ab plane and 7.23 along c, with a harmonic mean of 7.17.", "The mean plasma frequency is 5.15 eV for the majority spin and 3.81 eV for the minority spin, which add in squares. In these sums the two spins have 0.15 and 0.61 states per eV and atom, with root-mean-square velocities of 9.08 and 3.30 × 10⁵ m/s. With one relaxation time, the current's spin polarisation is 29%, in favour of the majority spin."]}, "run_times": {"this_property": ["r²SCAN single point with band energies, 6 runs (4 atoms, 4,704 k-points, spin-polarised): from 9 s (bands at 450 k-points) to 18 s (bands at 364 k-points) on 16 vCPUs, summing to 87 s.", "BoltzTraP2, band interpolation and Boltzmann transport, 3 runs (4 atoms): from 27 s (15 bands, 364 irreducible k-points) to 34 s (16 bands, 900 irreducible k-points) on 4 vCPUs (AMD EPYC), summing to 89 s.", "Together these used 29 vCPU-minutes."]}}